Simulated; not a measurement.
{"formula": "Re2Sb4O13", "space_group": "P-1", "property": "effective masses", "method": {"name": "r²SCAN+rVV10 without spin–orbit coupling or phonons, as the bare bands' conductivity masses, averaged over each edge's carriers at 300 K", "program": "The DFT code and BoltzTraP2 26.3.1"}, "notes": ["A carrier's mass is the harmonic mean over directions.", "The distance to the next band is the least at one k-point, among the states within 0.1 eV of the edge.", "Spin–orbit coupling on its heavy atoms can change the masses markedly.", "Coordinates of k are in the reciprocal axes of the conventional cell.", "The remaining notes are on the crystal's structure and ground state.", "The gap in r²SCAN+rVV10 is typically 20 to 30% too narrow, by our tests."], "caution": "Some of these results are doubtful; see the notes after them.", "values": {"electron_mass_mₑ": 4.4, "electron_masses_by_direction_mₑ": {"at 21° from [10−1]": 2.6, "at 7° from [101]": 4.0, "at 3° from the normal to the ac plane": 26}, "electron_mass_within_layers_mₑ": 3.1, "electron_density_of_states_mass_mₑ": 5.3, "effective_density_of_conduction_states_at_300_K_per_cm3": 3.1e+20, "conduction_bottom_at": "zone-boundary point k = (0.5, 0, 0.5)", "distance_to_the_next_conduction_band_eV": 0.01, "hole_mass_mₑ": 2.5, "hole_masses_by_direction_mₑ": {"at 12° from b": 1.4, "at 14° from [101]": 3.4, "at 10° from [10−1]": 5.3}, "hole_mass_within_layers_mₑ": 4.0, "hole_density_of_states_mass_mₑ": 2.6, "effective_density_of_valence_states_at_300_K_per_cm3": 1e+20, "valence_top_at": "zone-boundary point k = (0.5, 0, 0)", "distance_to_the_next_valence_band_eV": 0.17}, "structure": {"cell": {"a": 7.693, "b": 9.247, "c": 9.848, "alpha": 73.16, "beta": 69.16, "gamma": 66.43}, "sites": [["Re", "2i", 0.1587, 0.1706, 0.1332], ["Re", "2i", 0.3166, 0.0415, 0.7242], ["Sb", "2i", 0.2066, 0.7703, 0.4583], ["Sb", "2i", 0.2123, 0.3915, 0.3946], ["Sb", "2i", 0.3026, 0.6559, 0.0683], ["Sb", "2i", 0.3223, 0.4618, 0.766], ["O", "2i", 0.0507, 0.6825, 0.9131], ["O", "2i", 0.0748, 0.596, 0.5039], ["O", "2i", 0.1528, 0.2009, 0.3016], ["O", "2i", 0.1422, 0.1217, 0.8747], ["O", "2i", 0.1571, 0.5163, 0.2089], ["O", "2i", 0.1504, 0.9804, 0.1679], ["O", "2i", 0.204, 0.0704, 0.5904], ["O", "2i", 0.3489, 0.6446, 0.6077], ["O", "2i", 0.3738, 0.1883, 0.0047], ["O", "2i", 0.3813, 0.6418, 0.2984], ["O", "2i", 0.4214, 0.5061, 0.9097], ["O", "2i", 0.4295, 0.8395, 0.7756], ["O", "2i", 0.4882, 0.1418, 0.652]], "relaxed_in": "r²SCAN+rVV10", "starting_structure": "a measured one from the Crystallography Open Database"}, "ground_state": {"method": "r²SCAN+rVV10", "program": "dft", "energy_above_hull_meV_per_atom": 41, "magnetic_order": "none"}, "notes_on_the_results": {"on_the_method": {"known_error": "We have no test on bands as narrow as its electrons', whose masses depend strongly on the functional, and whose real carriers often hop as small polarons, while in our tests the holes' masses of nine semiconductors were 13% off HSE06's."}}, "run_times": {"this_property": ["r²SCAN+rVV10 single point with band energies, 6 runs (38 atoms, 18 k-points): from 18 s (bands at 1 k-point) to 3.1 min (bands at 320 k-points) on 16 vCPUs (Intel Xeon), summing to 8.6 min.", "BoltzTraP2, band interpolation and Boltzmann transport (38 atoms, 9 bands, 410 irreducible k-points): 5 s on 4 vCPUs (Intel Xeon).", "Together these used 2.3 vCPU-hours."]}}